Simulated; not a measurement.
{"formula": "LaPd6Zn", "space_group": "P4/mmm", "property": "optical response and colour of a metal", "method": {"name": "r²SCAN", "program": "dft", "known_error": "In our tests on 21 metals, its reflectance near 633 nm missed the measured one by 4 percentage points in the median, but by 19 to 28 in copper, TiN and AuAl₂, and in an earlier test by 38 in VN."}, "notes": ["The spectrum is that of independent particles, without local fields or spin–orbit coupling. The free electrons' damping isn't calculated, but taken as 0.1 eV. The transitions between bands are smeared by 0.1 eV, and their lifetimes, which would smooth peaks and dips, are left out.", "A reflectance is a flat surface's at normal incidence, and the colour is that of its mirror reflection in daylight. They and ε are means over polarisations. The film is free-standing and has that mean ε, and the sunlight is AM1.5G. The sphere is far smaller than the wavelength, and a value for a range is a mean over photon energy. The dip is the lowest clear local minimum from 390 to 750 nm, and its place is only rough.", "r²SCAN misplaces the f levels of La, so the transitions from or to them are unreliable.", "The lowest plasmon is taken as the first energy at which ε₁ rises through zero with an ε₂ under 2, or under 5 if that zero is sharp. The strongest peak of energy loss can lie far higher. Over 8 eV ε₁ often grazes zero, so the plasmon can be many eV wide, and another zero could have counted. Its energy hasn't been tested against measurement."], "structure": {"cell": {"a": 4.165, "c": 7.668}, "sites": [["La", "1a", 0, 0, 0], ["Pd", "1c", 0.5, 0.5, 0], ["Pd", "1d", 0.5, 0.5, 0.5], ["Pd", "4i", 0, 0.5, 0.2766], ["Zn", "1b", 0, 0, 0.5]], "relaxed_in": "r²SCAN", "starting_structure": "a calculated one from the Alexandria database"}, "values": {"unscreened_plasma_energy_of_free_electrons_eV": 3.41, "least_unscreened_plasma_energy_over_polarisations_eV": 3.32, "polarisation_of_plasmon_and_onset": "none, as they are those of the mean ε", "lowest_plasmon_eV": 9.93, "interband_onset_eV": null, "reflectance_percent": {"450 nm": 52, "550 nm": 48, "633 nm": 51, "650 nm": 52}, "permittivity_at_633_nm": {"ε1": 2.0, "ε2": 19}, "dip_in_reflectance": {"wavelength_nm": 530, "reflectance_percent": 48}, "interband_ε2": {"0.5 eV": 39, "0.75 eV": 37, "1 eV": 33, "1.25 eV": 29, "1.5 eV": 25, "2 eV": 18, "3 eV": 17, "5 eV": 6.6}, "colour_CIELAB": {"L*": 75, "a*": 3, "b*": -3, "C*": 4}, "sunlight_absorbed_by_an_opaque_piece_percent": 45, "daylight_through_a_10_nm_film_percent": 25, "width_of_hyperbolic_range_eV": 0.0, "absorption_of_a_small_sphere_in_water_um2_per_um3": {"400 to 700 nm": 13, "700 to 1350 nm": 5.1}, "mean_interband_ε2_from_800_to_2500_nm": 33}, "ground_state": {"method": "r²SCAN", "program": "dft", "energy_above_hull_meV_per_atom": 64, "magnetic_order": "none"}, "notes_on_the_results": {"notes": ["The free electrons' plasma energy is 3.41 eV (3.3 across c and 3.6 along c). The mean ε₁ first rises through zero at 0.52 eV, but with an ε₂ of 48 that is too damped to count as a plasmon. The lowest zero that is sharp, or has little loss, is the plasmon at 9.93 eV.", "Up to 8 eV, the mean ε₂ of the transitions between bands has a local peak of 41 at 0.6 eV. It is already over 1 at 0.3 eV, the lowest energy that is looked at, so no onset is given. A clear window, in which it stays under 1 just above the plasmon, is looked for only where the plasmon lies under 5 eV.", "At 633 nm, depending on the polarisation, it reflects 52% across c and 49% along c, a contrast of 3 points.", "The absorption of a small sphere of it in water has no strong, clear peak between 0.5 and 5 eV, but rises to 77 μm² per μm³ by 5 eV. The sphere's plasmon needs ε₁ near −3.5 and a small ε₂.", "From 1.40 eV to 1.94 eV, ε₁ is negative for one polarisation and positive for another, and that is the widest of several such stretches. But to count as hyperbolic it has to be larger in size than ε₂ in both, and no such range is 0.05 eV wide. Within that stretch it comes nearest at 1.64 eV, where ε is 6.2 + 21i across c and −6.7 + 25i along c."]}, "run_times": {"this_property": ["r²SCAN single point with independent-particle optics (8 atoms, 432 k-points, 149 bands, k·p interpolation between the k-points): 83 s on 4 vCPUs (AMD EPYC)."]}}